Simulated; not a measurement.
{"title": "BCl₂* + H* → BCl* + HCl(g), at two bonded surface atoms (Ge–BCl₂ and Ge–H) on otherwise H-covered Ge(110)", "sort": "elimination from an adsorbed fragment", "process": "epitaxy on Ge from the vapour, or its doping, pretreatment or contamination", "equation": "BCl₂* + H* → BCl* + HCl(g)", "surface": "H-covered Ge(110): unreconstructed. Each dangling bond bears H, except at the reacting site. The site is two bonded surface atoms (Ge and Ge), of which the first bears BCl₂ and the second H. In the equation, * marks a group on the surface.", "series": [{"series": "elimination from an adsorbed fragment, as the reaction changes (crystal: Ge; face: (110); cover of the other sites: H; site: two bonded surface atoms)", "what_changes": "the reaction", "here": "BCl₂* + H* → BCl* + HCl(g), at two bonded surface atoms (Ge–BCl₂ and Ge–H)"}, {"series": "elimination from an adsorbed fragment, as the crystal changes (reaction: BCl₂* + H* → BCl* + HCl(g); face: (110); cover of the other sites: H; site: two bonded surface atoms)", "what_changes": "the crystal", "here": "Ge, at two bonded surface atoms (Ge–BCl₂ and Ge–H)"}, {"series": "elimination from an adsorbed fragment, as the face changes (reaction: BCl₂* + H* → BCl* + HCl(g); crystal: Ge; cover of the other sites: H)", "what_changes": "the face", "here": "(110), at two bonded surface atoms (Ge–BCl₂ and Ge–H)"}], "method": {"slab": "The slab has 5 atomic layers, and was built at the bulk's r²SCAN+rVV10 lattice constants. Its lowest layer is held, as is the underside's ending of H. The top's reconstruction and cover were chosen, and weren't tested against others. For this record DFT relaxed all but the 24 held atoms of the slab's 86 (BGe₆₀H₂₃Cl₂), in a periodic cell of 12.00 by 11.31 Å at 90° (1.36 nm²) that is 25 Å high.", "dft": "Plane-wave PAW DFT in our DFT code, with a cutoff of 510 eV (around which the plane waves fade out), a 2×2 mesh of k-points shifted from Γ by 0.5 and 0.5 of a step, Gaussian smearing of 0.02 eV and a dipole correction. Each gas is one molecule in a box, at the same cutoff. Structures were converged on r²SCAN+rVV10's own forces, to 0.03 eV/Å unless a doubt says otherwise, by our optimiser, in which a learned potential only chooses the next point. Each energy is then a single point with a search for lower electronic states, magnetic ones included. The values in HSE06-D3(BJ), rev-vdW-DF2, RPBE and ωB97M-V are such single points on r²SCAN+rVV10's structures, and not those methods' own minima or saddles. RPBE has no dispersion term, so can put a state that dispersion binds, as it does a large adsorbed molecule, far too high.", "search": "Paths were searched with the potential PET-MAD (PET-MAD-S 1.6, learned from r²SCAN without spin), with D3(BJ) added. From 4 choices of reacting atoms it relaxed 95 poses with the bonds half made, tried to climb from 5 of them to saddles, and drove the bonds from 10 other starts, and found 13 paths, repeats included. The choices were of these sorts: the group's Cl leaves with the other site's H; the group's Cl leaves with the other site's H, and its B atom bonds to that site. 4 of the lowest paths were then tried in DFT. The record gives one that runs downhill from the gas if there is one, and otherwise the lowest, preferring those without side reactions. Each saddle has a negative curvature in DFT, and was followed down on both sides. A lower path, or another reaction altogether, may exist.", "zero_point_terms": "They are harmonic, from the vibrations of 9 atoms at and around the reacting bonds, with all the others held. Each is for r²SCAN+rVV10's own states, and needn't suit a method whose value is between others. "}, "known_errors": ["This sort of step hasn't been checked against measurements. Where 17 of our saddles' energies from the gas were set against experiments, mostly for small molecules on silicon and metals, r²SCAN+rVV10 was off by 0.38 eV on average (70% of their mean size), and too low in 16. On the same structures the error was 0.30 eV (55%) in rev-vdW-DF2, 0.28 eV (51%) in RPBE.", "In 94 random steps of this kind, a second search with two to four times the tries found a path more than 0.1 eV lower, or one with no barrier, in 6, where barriers averaged 1.0 eV. Six slower ones hadn't ended, and neither search can find a mechanism that wasn't among its routes.", "On our structures, mostly of non-metals, VASP's single points repeated 133 of r²SCAN+rVV10's barriers to 0.008 eV on average (1% of their mean size), and 159 reaction energies to 0.012 eV (1%). A finer k-mesh moved such values by under 0.01 eV on average (under 1%), and by 0.17 eV at most.", "Energies are electronic ones, extrapolated to no smearing, with no zero-point, thermal or entropy terms and no spin–orbit coupling. They hold for this slab and coverage, and the slab's size wasn't varied for this case."], "doubts": ["Some of these results are doubtful; see the notes after them."], "reacting_bonds": {"site_and_mechanism": "the group's Cl leaves with the other site's H", "bonds_to_form": ["Cl85–H83"], "bonds_to_break": ["B84–Cl85", "Ge4–H83"]}, "outcome": "One saddle was found on the path. The path's largest rise is from the surface before the step to the products apart.", "values": [{"quantity": "barrier", "definition": "The energy of the saddle less that of the surface before the step. The path itself starts 0.06 eV above the latter, and no barrier between those two was calculated.", "eV": {"r²SCAN+rVV10": 2.74, "HSE06-D3(BJ)": 2.8, "rev-vdW-DF2": 2.45, "RPBE": 2.4, "ωB97M-V": 3.06}, "agreement": "The slab's 4 methods with dispersion span 0.61 eV, or 22% of r²SCAN+rVV10's value.", "zero_point_term_to_add_eV": {"r²SCAN+rVV10": -0.08}}, {"quantity": "reverse barrier", "definition": "The energy of the saddle less that of the path's end.", "eV": {"r²SCAN+rVV10": 0.01, "HSE06-D3(BJ)": 0.03, "rev-vdW-DF2": 0.04, "RPBE": 0.1, "ωB97M-V": 0.04}, "agreement": "The slab's 4 methods with dispersion span 0.03 eV.", "zero_point_term_to_add_eV": {"r²SCAN+rVV10": -0.01}}, {"quantity": "largest rise", "definition": "Each method's own largest rise from one state to a later one, between the reactants and the products, among the states that it calculated. In r²SCAN+rVV10 it's from the surface before the step to the products apart.", "eV": {"r²SCAN+rVV10": 2.92, "HSE06-D3(BJ)": 2.96, "rev-vdW-DF2": 2.51, "RPBE": 2.4, "ωB97M-V": 3.18}, "agreement": "The slab's 4 methods with dispersion span 0.67 eV, or 23% of r²SCAN+rVV10's value.", "zero_point_term_to_add_eV": {"r²SCAN+rVV10": -0.08}}, {"quantity": "reaction energy", "definition": "The energy of the products apart less that of the surface before the step. It's negative where the step releases energy. The surface after was relaxed from this path's end, and may not be in its lowest form.", "eV": {"r²SCAN+rVV10": 2.92, "HSE06-D3(BJ)": 2.96, "rev-vdW-DF2": 2.51, "RPBE": 2.16, "ωB97M-V": 3.18}, "agreement": "The slab's 4 methods with dispersion agree on the sign, and span 0.67 eV, or 23% of r²SCAN+rVV10's value. RPBE, without dispersion, has the same sign as r²SCAN+rVV10.", "zero_point_term_to_add_eV": {"r²SCAN+rVV10": -0.08}}, {"quantity": "reaction energy to the lowest product found", "definition": "The same equation's energy, to the lowest product found, which DFT relaxed from a like state that this or another case had reached on the same face. This case's series take this value. In it Ge4 is bonded to B84, Ge16 and Ge7; B84 is bonded to Cl86, Ge8 and Ge4.", "eV": {"r²SCAN+rVV10": 2.63, "HSE06-D3(BJ)": 2.71, "rev-vdW-DF2": 2.31, "RPBE": 1.95, "ωB97M-V": 3.01}, "agreement": "The slab's 4 methods with dispersion agree on the sign, and span 0.70 eV, or 27% of r²SCAN+rVV10's value. RPBE, without dispersion, has the same sign as r²SCAN+rVV10."}, {"quantity": "reaction energy before anything leaves", "definition": "The energy of the path's end less that of the surface before the step.", "eV": {"r²SCAN+rVV10": 2.73, "HSE06-D3(BJ)": 2.76, "rev-vdW-DF2": 2.4, "RPBE": 2.29, "ωB97M-V": 3.02}, "agreement": "The slab's 4 methods with dispersion agree on the sign, and span 0.62 eV, or 23% of r²SCAN+rVV10's value. RPBE, without dispersion, has the same sign as r²SCAN+rVV10.", "zero_point_term_to_add_eV": {"r²SCAN+rVV10": -0.07}}, {"quantity": "desorption energy of what leaves", "definition": "The energy of the products apart less that of the path's end. It includes the surface's relaxation afterwards, and no barrier to it was searched for.", "eV": {"r²SCAN+rVV10": 0.19, "HSE06-D3(BJ)": 0.2, "rev-vdW-DF2": 0.1, "RPBE": -0.14, "ωB97M-V": 0.15}, "agreement": "The slab's 4 methods with dispersion agree on the sign, and span 0.10 eV, or 53% of r²SCAN+rVV10's value. RPBE, without dispersion, has the opposite sign to r²SCAN+rVV10.", "zero_point_term_to_add_eV": {"r²SCAN+rVV10": -0.01}}], "rate_constants": {"about": "log₁₀ of rates in s⁻¹ over one saddle at one site, by harmonic transition-state theory. Each takes its method's energies, and r²SCAN+rVV10's quantum vibrations of the atoms that the zero-point terms cover, with those under 50 cm⁻¹ raised to that. The spread is that of the methods with dispersion. It isn't the whole error, since tunnelling, other paths, anharmonic motion and the other atoms' entropy are left out. None is given where a barrier is too low for the theory, or from a molecule that the method binds by under 3kT. They haven't been checked against measurements, and aren't rates of growth or etching.", "tables": [{"of": "From the surface before the step over the saddle. The products lie above this saddle, so the whole step can be far slower.", "rates": [{"celsius": 300, "log10_per_second": {"r²SCAN+rVV10": -10.0, "HSE06-D3(BJ)": -10.5, "rev-vdW-DF2": -7.5, "RPBE": -7.0, "ωB97M-V": -12.8}, "spread_in_decades": 5.3}, {"celsius": 400, "log10_per_second": {"r²SCAN+rVV10": -6.5, "HSE06-D3(BJ)": -6.9, "rev-vdW-DF2": -4.3, "RPBE": -3.9, "ωB97M-V": -8.9}, "spread_in_decades": 4.6}, {"celsius": 500, "log10_per_second": {"r²SCAN+rVV10": -3.9, "HSE06-D3(BJ)": -4.2, "rev-vdW-DF2": -2.0, "RPBE": -1.6, "ωB97M-V": -5.9}, "spread_in_decades": 3.9}]}]}, "states": {"about": "All of these are r²SCAN+rVV10's, unless a key names another method. An atom's number is its place in the cell, and a bonded neighbour is any atom within about 1.3 times the sum of the covalent radii, which at a saddle can be a mere contact. Energies count from the surface before the step, with any arriving gas far away. An imaginary wavenumber is from DFT's curvature along a direction that the optimiser's model gave, so its size is a lower limit. Stiff vibrations are the harmonic ones above 1300 cm⁻¹, of the atoms around the reacting bonds alone. Bader's charges are left out where their basins were doubtful, and on a slab with covalent bonds between like atoms, where their signs can mislead. Löwdin's are on another scale, and are too positive by the electrons that their orbitals miss, as their mean shows. A slab's gap and edges are those of the whole thin slab at its k-points, surface states and underside included, so they aren't the material's own. Those points omit Γ, so they can overstate even the slab's gap, and serve only to compare states. Where a molecule has no bound empty level, its LUMO is a state of its box. The dipole is the whole cell's, and is positive where its positive end is on top.", "in_order": [{"state": "the surface before the step", "is": "a minimum", "energy_eV": 0.0, "lengths_Å": {"Cl85–H83": 3.72, "B84–Cl85": 1.75, "Ge4–H83": 1.54}, "stiff_vibrations_per_cm": [2038, 2063], "bonded_neighbours_Å": {"Ge4": "H83 1.54, Ge16 2.43, Ge7 2.43, Ge8 2.44", "H83": "Ge4 1.54", "B84": "Cl86 1.75, Cl85 1.75, Ge8 2.07", "Cl85": "B84 1.75"}, "loewdin_charges_e": {"Ge4": 0.09, "H83": -0.03, "B84": 0.02, "Cl85": 0.03, "mean of all atoms": 0.03}, "gap_eV": {"r²SCAN+rVV10": 1.79, "HSE06-D3(BJ)": 2.21}, "band_edges_from_the_vacuum_eV": {"r²SCAN+rVV10": {"highest_filled": -5.05, "lowest_empty": -3.26}, "HSE06-D3(BJ)": {"highest_filled": -5.22, "lowest_empty": -3.01}}, "dipole_e_Å": -0.06}, {"state": "the path's start", "is": "a minimum", "energy_eV": 0.06, "lengths_Å": {"Cl85–H83": 3.28, "B84–Cl85": 1.75, "Ge4–H83": 1.54}}, {"state": "the saddle", "is": "a saddle", "energy_eV": 2.74, "lengths_Å": {"Cl85–H83": 1.38, "B84–Cl85": 3.09, "Ge4–H83": 2.07}, "angles_deg": {"B84–Cl85–H83": 79, "Ge4–H83–Cl85": 159}, "imaginary_wavenumber_per_cm": 66, "stiff_vibrations_per_cm": [1691, 2014], "bonded_neighbours_Å": {"Ge4": "Ge16 2.47, Ge7 2.47, Ge8 2.52", "H83": "Cl85 1.38", "B84": "Cl86 1.66, Ge8 1.96", "Cl85": "H83 1.38"}, "loewdin_charges_e": {"Ge4": -0.1, "H83": 0.18, "B84": 0.11, "Cl85": -0.26, "mean of all atoms": 0.03}, "gap_eV": {"r²SCAN+rVV10": 1.24, "HSE06-D3(BJ)": 1.62}, "dipole_e_Å": -0.01}, {"state": "the path's end", "is": "a minimum", "energy_eV": 2.73, "lengths_Å": {"Cl85–H83": 1.35, "B84–Cl85": 3.66, "Ge4–H83": 2.19}, "stiff_vibrations_per_cm": [2012, 2045], "bonded_neighbours_Å": {"Ge4": "Ge7 2.48, Ge16 2.48, Ge8 2.53", "H83": "Cl85 1.35", "B84": "Cl86 1.66, Ge8 1.95", "Cl85": "H83 1.35"}, "loewdin_charges_e": {"Ge4": -0.1, "H83": 0.2, "B84": 0.1, "Cl85": -0.27, "mean of all atoms": 0.03}, "gap_eV": {"r²SCAN+rVV10": 1.21, "HSE06-D3(BJ)": 1.58}, "dipole_e_Å": -0.03}, {"state": "the surface after the step", "is": "a minimum", "stiff_vibrations_per_cm": [2018], "bonded_neighbours_Å": {"Ge4": "Ge8 2.46, Ge16 2.51, Ge7 2.52", "B84": "Cl86 1.72, Ge8 1.96, Ge5 2.10"}, "loewdin_charges_e": {"Ge4": -0.09, "B84": -0.17, "mean of all atoms": 0.03}, "gap_eV": {"r²SCAN+rVV10": 1.21, "HSE06-D3(BJ)": 1.57}, "band_edges_from_the_vacuum_eV": {"r²SCAN+rVV10": {"highest_filled": -5.04, "lowest_empty": -3.84}, "HSE06-D3(BJ)": {"highest_filled": -5.21, "lowest_empty": -3.64}}, "dipole_e_Å": -0.06, "other_bonds_since_the_reactants": "Ge5–B84 formed, and Ge5–Ge8 parted"}, {"state": "the leaving gas", "is": "a molecule of HCl", "lengths_Å": {"Cl85–H83": 1.28}, "stiff_vibrations_per_cm": [2969], "bonded_neighbours_Å": {"H83": "Cl85 1.28", "Cl85": "H83 1.28"}, "loewdin_charges_e": {"H83": 0.28, "Cl85": -0.19, "mean of all atoms": 0.05}, "homo_lumo_gap_eV": {"r²SCAN+rVV10": 7.77, "HSE06-D3(BJ)": 8.29}}]}, "structures": {"about": "Positions in Å of the reacting groups and the atoms that hold them, with the vacuum along +z. The slab is periodic in its plane, so two bonded atoms may be printed a cell apart. The minima and saddles are r²SCAN+rVV10's.", "the path's start": "Ge4 2.00 4.21 15.17; Ge7 0.01 5.62 15.19; Ge8 4.00 5.61 15.27; Ge16 2.00 2.81 13.19; H83 1.97 3.31 16.42; B84 4.00 6.23 17.23; Cl85 3.99 4.94 18.42; Cl86 4.01 7.87 17.83", "the saddle": "Ge4 1.94 3.97 15.49; Ge7 0.09 5.58 15.20; Ge8 3.89 5.50 15.06; Ge16 1.99 2.87 13.28; H83 2.79 3.70 17.36; B84 4.14 6.45 16.76; Cl85 3.55 3.95 18.48; Cl86 4.38 7.33 18.15", "the path's end": "Ge4 1.94 3.96 15.53; Ge7 0.09 5.58 15.21; Ge8 3.89 5.51 15.03; Ge16 1.99 2.88 13.30; H83 2.82 3.42 17.47; B84 4.17 6.44 16.72; Cl85 3.54 3.37 18.60; Cl86 4.36 7.06 18.24"}, "notes_on_the_results": {"doubts": ["On this path the group's B atom doesn't bond to the site that has lost its H. So the path's reaction energy, and any reverse barrier, are those of a form that lies well above the lowest product.", "By the surface after the step, Ge5–Ge8 parted too. The equation doesn't show that, and the energies include it."]}, "run_times": ["relaxations with the learned potential PET-MAD and D3(BJ) (86 atoms): 30 s on 8 vCPUs (AMD EPYC).", "search for the step's paths with the learned potential PET-MAD and D3(BJ) (86 atoms): 803 s on 16 vCPUs (Intel Xeon).", "r²SCAN+rVV10 relaxation in our DFT code, with the learned potential PET-MAD choosing the steps, 4 runs (84 to 86 atoms): 142 to 537 s each on 16 vCPUs (AMD EPYC, AMD EPYC 9755, Intel Xeon).", "r²SCAN+rVV10 single point in our DFT code, with a search for lower electronic states, 8 runs (84 to 86 atoms): 129 to 1,125 s each on 16 vCPUs (AMD EPYC, AMD EPYC 9755, Intel Xeon, Intel Xeon 6975P-C).", "r²SCAN+rVV10 search for saddles and their ends in our DFT code, with the learned potential PET-MAD choosing the steps (86 atoms): 2,740 s on 16 vCPUs (AMD EPYC).", "r²SCAN+rVV10 relaxation of a molecule in our DFT code, with the learned potential PET-MAD choosing the steps (2 atoms): 33 s on 8 vCPUs (Intel Xeon).", "r²SCAN+rVV10 single point of a molecule in our DFT code, with a search for lower electronic states (2 atoms): 22 s on 8 vCPUs (AMD EPYC 9755).", "rev-vdW-DF2 single point in our DFT code, with a search for lower electronic states, 2 runs (84 to 86 atoms): 166 to 255 s each on 16 vCPUs (AMD EPYC 9755, Intel Xeon Platinum 8259CL).", "RPBE single point in our DFT code, with a search for lower electronic states, 2 runs (84 to 86 atoms): 111 to 162 s each on 16 vCPUs (AMD EPYC 9755, Intel Xeon 6975P-C).", "HSE06-D3(BJ) single point in our DFT code, with a search for lower electronic states, 2 runs (84 to 86 atoms): 28 to 35 s each on one H100.", "ωB97M-V single point in our DFT code, with a search for lower electronic states, 2 runs (84 to 86 atoms): 59 to 70 s each on one H100.", "rev-vdW-DF2 single point of a molecule in our DFT code, with a search for lower electronic states (2 atoms): 10 s on 8 vCPUs (AMD EPYC).", "RPBE single point of a molecule in our DFT code, with a search for lower electronic states (2 atoms): 5 s on 8 vCPUs (AMD EPYC 9755).", "HSE06-D3(BJ) single point of a molecule in our DFT code, with a search for lower electronic states (2 atoms): 12 s on 8 vCPUs (AMD EPYC 9755).", "ωB97M-V single point of a molecule in our DFT code, with a search for lower electronic states (2 atoms): 30 s on 8 vCPUs (AMD EPYC).", "rev-vdW-DF2 single points on 3 structures in our DFT code, with a search for lower electronic states (86 atoms): 635 s on 16 vCPUs (Intel Xeon).", "RPBE single points on 3 structures in our DFT code, with a search for lower electronic states (86 atoms): 301 s on 16 vCPUs (Intel Xeon 6975P-C).", "HSE06-D3(BJ) single points on 3 structures in our DFT code, with a search for lower electronic states (86 atoms): 64 s on one H100.", "ωB97M-V single points on 3 structures in our DFT code, with a search for lower electronic states (86 atoms): 217 s on one H100.", "r²SCAN+rVV10 force constants by finite differences in our DFT code, 4 runs (84 to 86 atoms): 1,323 to 2,658 s each on 16 vCPUs (AMD EPYC 9755, Intel Xeon).", "r²SCAN+rVV10 force constants by finite differences in our DFT code (2 atoms): 30 s on 8 vCPUs (AMD EPYC 9755).", "search for the lowest product with the learned potential PET-MAD and D3(BJ) (86 atoms): 237 s on 16 vCPUs (AMD EPYC)."]}